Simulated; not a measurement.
{"formula": "CaYbInS4", "space_group": "Pnma", "property": "lattice thermal conductivity", "of": {"temperature_K": 300}, "method": {"name": "the phonons' Boltzmann equation with three-phonon, four-phonon and isotope scattering but none by spins, and wave-like tunnelling between branches, on forces from r²SCAN+rVV10", "program": "The DFT code, phono3py 4.13 and FourPhonon 1.3, with our own scripts for the force constants", "known_error": "In our test of r²SCAN near 300 K on 44 crystals that are bonded in three dimensions, it lay typically 13% above single crystals' measured values and 50% above polycrystals', and one in ten was off by a factor of 2. None of those was a metal or a magnet, or held hydrogen."}, "notes": ["The crystal is taken as perfectly ordered, and any mixing of its elements on one kind of site, as in a solid solution, would usually lower the conductivity, and greatly if their masses differ widely.", "The conductivity is a mean over directions, for the perfect lattice as it is at 0 K, whether or not that survives to this temperature.", "The force constants were fitted to the forces in 50 randomly displaced supercells, without the long-range forces of Born charges, for which the crystal's gap in r²SCAN+rVV10 is too narrow.", "The forces are those of the antiferromagnetic state that was calculated, at 0 K. Heat that the spins carry is left out, and so is their scattering of phonons. That scattering would lower the lattice's part, above all where the spins are disordered. In our test at 300 K, MnF₂, MnO and MnTe, and NiO and Fe₂O₃ with a U, came out at 0.7 to 1.4 times their measured conductivities, but Cr₂O₃ at 3.4 times.", "The strongest bonds set the cubic forces' share, which says little of a loosely held atom.", "The carriers' medians are weighted by the heat that each mode carries, and that of the free path needn't be the product of the other two. These medians follow whichever modes still carry the heat, so more scattering can raise them.", "Branches are counted from the lowest at each wavevector.", "The phonons' mesh has 189 wavevectors, and a listed mode's share of the heat is that of all its equivalent wavevectors together. The modes nearest Γ also stand for the longer waves that the mesh misses, so their shares, and those of the lowest frequencies, depend on the mesh.", "Tunnelling between branches is in the conductivity, and is left out of the shares of the heat and of the medians.", "An element's sites are numbered in the order in which the structure lists them.", "The heat capacity and the diffusivity too are the vibrations' alone.", "Wavevectors q are in the reciprocal axes of the conventional cell.", "The values leave out spin–orbit coupling.", "The remaining notes are on the crystal's structure and ground state.", "r²SCAN binds trivalent Yb too weakly, by about 0.6 eV for each Yb atom beyond its usual error, and divalent YbCl₂ by 0.4, in our tests against measurement. It also puts Yb's filled 4f levels too high, which narrows the gap of a compound of divalent Yb or closes it.", "Beside the open 4f shell of trivalent Ce, Eu or Yb, the gap in r²SCAN+rVV10 usually opens at the 4f levels, and was 4 to 8 times too narrow in our tests on five oxides.", "r²SCAN+rVV10 can choose the wrong magnetic order, or give one to a crystal that really has none."], "caution": "Some of these results are doubtful; see the notes after them.", "values": {"conductivity_W_per_m_K": 3.5, "conductivity_by_axis_W_per_m_K": {"a": 2.5, "b": 4.2, "c": 3.7}, "isotopically_pure_conductivity_W_per_m_K": 3.5, "conductivity_in_100_nm_grains_W_per_m_K": 2.0, "conductivity_by_axis_within_one_100_nm_grain_W_per_m_K": {"a": 1.3, "b": 2.5, "c": 2.2}, "frequency_below_which_heat_is_carried_in_100_nm_grains_cm-1": {"50%": 41, "90%": 135}, "percent_of_heat_by_the_lowest_three_branches_in_100_nm_grains": 46, "lattice_thermal_diffusivity_mm2_per_s": 2.3, "isochoric_heat_capacity_MJ_per_m3_K": 1.51, "heat_carriers": {"median_free_path_nm": 81, "median_speed_km_per_s": 1.9, "median_lifetime_ps": 34, "percent_of_heat_capacity_that_carries_half_the_heat": 0.7}, "frequency_below_which_heat_is_carried_cm-1": {"50%": 33, "90%": 114}, "percent_of_heat_by_frequency_cm-1": {"0 to 20": 20, "20 to 40": 49, "40 to 60": 11, "60 to 80": 5, "80 to 100": 3, "100 to 120": 4, "120 to 140": 4, "140 to 160": 2, "over 160": 3}, "percent_of_heat_by_branch": {"1": 23, "2": 26, "3": 13, "4": 6, "5": 7, "6": 1, "7 to 84": 24}, "modes_that_carry_the_most_heat": [{"branch": 2, "at": "q = (0, 1/7, 1/9)", "equivalent_wavevectors": 4, "frequency_cm-1": 19, "speed_km_per_s": 2.3, "lifetime_ps": 150, "percent_of_heat": 4.2}, {"branch": 3, "at": "q = (0, 1/7, 0)", "equivalent_wavevectors": 2, "frequency_cm-1": 24, "speed_km_per_s": 3.9, "lifetime_ps": 80, "percent_of_heat": 3.6}, {"branch": 2, "at": "q = (1/3, 0, 1/9)", "equivalent_wavevectors": 4, "frequency_cm-1": 20, "speed_km_per_s": 2.0, "lifetime_ps": 130, "percent_of_heat": 3.6}, {"branch": 2, "at": "q = (1/3, 1/7, 1/9)", "equivalent_wavevectors": 8, "frequency_cm-1": 25, "speed_km_per_s": 2.0, "lifetime_ps": 71, "percent_of_heat": 3.3}, {"branch": 1, "at": "q = (0, 1/7, 0)", "equivalent_wavevectors": 2, "frequency_cm-1": 11, "speed_km_per_s": 1.9, "lifetime_ps": 270, "percent_of_heat": 2.8}, {"branch": 5, "at": "q = (1/3, 0, 1/9)", "equivalent_wavevectors": 4, "frequency_cm-1": 39, "speed_km_per_s": 3.5, "lifetime_ps": 28, "percent_of_heat": 2.3}, {"branch": 3, "at": "q = (0, 1/7, 1/9)", "equivalent_wavevectors": 4, "frequency_cm-1": 34, "speed_km_per_s": 3.6, "lifetime_ps": 33, "percent_of_heat": 2.3}, {"branch": 3, "at": "q = (0, 0, 1/9)", "equivalent_wavevectors": 2, "frequency_cm-1": 28, "speed_km_per_s": 4.8, "lifetime_ps": 37, "percent_of_heat": 2.3}], "heat_capacity_weighted_anharmonic_linewidth_percent_of_frequency": 1.6, "cubic_forces_at_classical_thermal_displacements_percent_of_harmonic": 21, "four_phonon_percent_of_heat_carrying_phonons_scattering": 9, "tunnelling_percent_of_conductivity": 4}, "structure": {"cell": {"a": 13.575, "b": 7.969, "c": 6.566}, "sites": [["Ca", "4c", 0.2307, 0.25, 0.4922], ["Yb", "4a", 0, 0, 0], ["In", "4c", 0.4076, 0.25, 0.9154], ["S", "4c", 0.0714, 0.25, 0.7621], ["S", "4c", 0.414, 0.25, 0.2834], ["S", "8d", 0.1641, 0.5083, 0.2344]], "relaxed_in": "r²SCAN+rVV10", "starting_structure": "a calculated one from the Materials Project"}, "ground_state": {"method": "r²SCAN+rVV10", "program": "dft", "energy_above_hull_meV_per_atom": 46, "magnetic_order": "antiferromagnetic"}, "notes_on_the_results": {"notes": ["The conductivity would be 12% higher without four-phonon scattering, and unchanged in the relaxation-time approximation.", "Our own correction for the longest sound waves, which phono3py's mesh samples poorly, gives 16% of the conductivity.", "The grains' walls are taken to scatter every phonon. The conductivity in grains includes 0.14 W/(m K) of tunnelling, which was calculated again with the walls' scattering added to the modes' widths. The values by axis within one grain include tunnelling.", "Tunnelling isn't calculated again for the mean values without four-phonon scattering and with one isotope of each element, but is held at 0.13 W/(m K).", "By the fitted force constants, the lowest optical mode at Γ is 32 cm⁻¹, moving the atoms mostly along b, with 57% of its kinetic energy on Yb, 23% on S (12% on S1) and 19% on In; and the lowest mode of the waves that double the cell, at q = (1/2, 0, 0), is 22 cm⁻¹, moving the atoms mostly along b, with 42% of its kinetic energy on Yb, 27% on S (12% on S3) and 25% on In. Under 40 cm⁻¹ the fit can be off by tens of cm⁻¹, and can hide a weak instability. A mode can be low because its atoms are heavy, so these shares needn't show which atom is held most loosely.", "The fitted force constants give no imaginary phonon.", "Its stability wasn't tested further by a spectrum from frozen waves.", "The remaining notes are on the crystal's structure and ground state.", "The ground state's band edges weren't searched for again with spin–orbit coupling, so its gap with that may be too wide."]}, "run_times": {"this_property": ["Drawing of randomly displaced supercells: 2 s on 4 vCPUs (AMD EPYC).", "r²SCAN+rVV10 single point, 54 runs (spin-polarised): from 2.2 min (112 atoms, 6 k-points) to 26 min (140 atoms, 18 k-points) on 16 vCPUs, summing to 7.7 h.", "phono3py and FourPhonon, phonon Boltzmann transport with three-phonon scattering and randomly sampled four-phonon processes, after a fit of force constants to given forces (28 atoms, 189 three-phonon q-points): 5.4 min on 16 vCPUs (AMD EPYC).", "Together these used 124 vCPU-hours."]}}